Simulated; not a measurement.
{"formula": "Ba6Sn7S20", "space_group": "C2/c", "property": "band gap", "method": {"name": "HSE06, without phonons or spin–orbit coupling, but for the values that name the coupling", "program": "dft", "known_error": "In our tests on 150 semiconductors to which it gave 1 to 4 eV, HSE06 missed the measured gap by 0.3 eV on average, and was up to about 1 eV too narrow in ionic ones."}, "notes": ["The change that spin–orbit coupling makes to the gap is from HSE06 made self-consistent with it."], "structure": {"cell": {"a": 24.554, "b": 6.366, "c": 23.123, "beta": 89.57}, "sites": [["Ba", "8f", 0.0366, 0.2407, 0.4241], ["Ba", "8f", 0.1557, 0.1991, 0.2005], ["Ba", "8f", 0.236, 0.1833, 0.3983], ["Sn", "4e", 0, 0.6539, 0.25], ["Sn", "8f", 0.088, 0.3975, 0.5978], ["Sn", "8f", 0.1427, 0.2636, 0.823], ["Sn", "8f", 0.1737, 0.298, 0.9989], ["S", "8f", 0.0081, 0.2567, 0.5573], ["S", "8f", 0.0344, 0.406, 0.1819], ["S", "8f", 0.0623, 0.0779, 0.7866], ["S", "8f", 0.0981, 0.2262, 0.0709], ["S", "8f", 0.1292, 0.1075, 0.9209], ["S", "8f", 0.1341, 0.3714, 0.3302], ["S", "8f", 0.1538, 0.2914, 0.6669], ["S", "8f", 0.1587, 0.3294, 0.506], ["S", "8f", 0.222, 0.1011, 0.7857], ["S", "8f", 0.2395, 0.1723, 0.07]], "relaxed_in": "r²SCAN+rVV10", "starting_structure": "a measured one from the Crystallography Open Database"}, "values": {"band_gap_eV": 2.57, "gap_type": "direct", "valence_top_at": "Γ", "conduction_bottom_at": "Γ", "least_direct_gap_eV": 2.57, "band_gap_with_spin_orbit_eV": 2.55, "least_direct_gap_with_spin_orbit_eV": 2.55}, "ground_state": {"method": "r²SCAN+rVV10", "program": "dft", "energy_above_hull_meV_per_atom": 18, "band_gap_eV": 1.94, "band_gap_with_spin_orbit_eV": 1.94, "magnetic_order": "none"}, "run_times": {"this_property": ["HSE06 single point with band energies (66 atoms, 5 k-points, bands at 2 k-points): 84 s on 32 vCPUs (AMD EPYC).", "HSE06 single point (66 atoms, 5 k-points): 48 s on 32 vCPUs (AMD EPYC).", "HSE06+SOC single point (66 atoms, 5 k-points): 5.1 min on 32 vCPUs (AMD EPYC).", "Together these used 3.9 vCPU-hours."]}}